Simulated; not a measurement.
{"formula": "La2Pt4As3P", "space_group": "P-4m2", "property": "Bader charges", "method": {"name": "r²SCAN, with Bader's analysis of the density", "program": "our DFT code", "known_error": "In our tests on over 100 crystals, our DFT code's and VASP's mean charges of an element differed by 0.01 e in the median, and by about 0.3 e at most, in perchlorates, where our DFT code's match a calculation with all the electrons."}, "notes": ["Sites are numbered by element in the order of the structure's list, and are given only where an element's atoms differ by 0.05 e or more.", "A Bader charge is not an oxidation state: in a salt it's usually smaller, and in an alloy it also counts how the atoms share the space.", "Our own script averages the atoms' charges, and gives any maximum of the density on a bond between two like atoms of a non-metal or metalloid to those atoms.", "Electrons between the atoms, as in an electride, count as an atom's unless the density has a maximum there.", "The values leave out spin–orbit coupling."], "values": {"mean_charges_e": {"La": 1.68, "Pt": -0.72, "As": -0.09, "P": -0.23}, "charges_of_unlike_sites_e": {"Pt1": -0.69, "Pt2": -0.68, "Pt3": -0.75, "As1": -0.02, "As2": -0.12}, "mean_basin_volumes_Å3": {"La": 20.9, "Pt": 21.0, "As": 17.3, "P": 16.3}}, "structure": {"cell": {"a": 4.473, "c": 9.69}, "sites": [["La", "2g", 0, 0.5, 0.2519], ["Pt", "1a", 0, 0, 0], ["Pt", "1b", 0.5, 0.5, 0], ["Pt", "2g", 0, 0.5, 0.6086], ["As", "1c", 0.5, 0.5, 0.5], ["As", "2g", 0, 0.5, 0.8676], ["P", "1d", 0, 0, 0.5]], "relaxed_in": "r²SCAN", "starting_structure": "a calculated one from the Alexandria database"}, "ground_state": {"method": "r²SCAN", "program": "our DFT code", "energy_above_hull_meV_per_atom": 91, "magnetic_order": "none"}, "run_times": {"this_property": ["Our DFT code, r²SCAN single point with Bader charges (10 atoms, 486 k-points): 38 s on 4 vCPUs (AMD EPYC)."]}}